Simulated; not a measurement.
{"property": "adsorption energy", "adsorbate": "WO2Cl2", "adsorbate_name": "dichlorodioxotungsten", "adsorbate_formula": "Cl2O2W", "surface": "α-cristobalite SiO₂(101) with 4.9 single silanols per nm²", "series": ["Adsorption of compounds of W on α-cristobalite SiO₂(101) with 4.9 single silanols per nm², changing the ligands", "Adsorption of the compounds MO2Cl2 on α-cristobalite SiO₂(101) with 4.9 single silanols per nm², changing the central atom M", "Adsorption of WO2Cl2 on the metals, nitrides and oxides that meet in selective deposition, changing the surface"], "definition": "The energy of the slab with one adsorbate, less those of the relaxed clean slab and the free adsorbate, so that a negative one means binding. It has no zero-point, thermal or spin–orbit term.", "method": "Plane-wave PAW DFT, with a dipole correction and Gaussian smearing of 0.01 eV, extrapolated to none. r²SCAN+rVV10 relaxed the slabs at a cutoff of 570 eV with the Γ point. rev-vdW-DF2, RPBE-D3, HSE06-D3 and ωB97M-V are self-consistent single points on those structures, at 510 eV (570 for ωB97M-V). D3 is the dftd3 library's, with zero damping for RPBE and Becke–Johnson damping for HSE06. The free adsorbate is in a box, at Γ. The DFT code's cutoffs are the middle of a smooth edge, and its single points have its search for lower electronic states. The slab's runs have no spin, and that with the adsorbate was tested for a magnetic state.", "slab": "The slab was cut from the bulk crystal, with two sheets of tetrahedra. Its lowest layers are held at the bulk's places, and their cut bonds are capped with H. Its top was annealed with the learned potential PET-MAD-S 1.6, and r²SCAN+rVV10 then chose among several forms. Its cell has 64 O, 32 Si and 16 H, and one adsorbate on one side, which is 0.61 per nm².", "search": "The learned potential PET-MAD with D3 and another learned potential proposed poses from 208 starts and 48 further moves. DFT took a few steps in 10 trials, and went on to relax 4. The search was for the whole molecule, and didn't look for its reactions, whose products may lie much lower. Starts were put in contact, so a barrier may lie between the gas and a structure here.", "known_errors": "Against 14 measured energies of small molecules on hydroxylated silica, r²SCAN+rVV10 failed our check. It missed them by 0.51 eV on average (95% of their mean), mostly binding too strongly, and changes between like cases by 0.30 eV (326%). The other methods' errors in the energies were 83% in rev-vdW-DF2, 78% in RPBE-D3, 101% in HSE06-D3 and 93% in ωB97M-V. All but one of those cases set a powder against the best site of a small patch of glass, which has deep hollows and strained Si. They leave out additions across a Si–O bond, by a rule made after the first results. On quartz, the one crystal, r²SCAN+rVV10's error was 5%. None of those adsorbates had Cl or W. In 76 adsorptions of molecules on silicon and, less often, its oxide and nitride, mostly weak ones, the mean differences from our values corrected to CCSD(T) were 8% (0.05 eV) for r²SCAN+rVV10, 10% for rev-vdW-DF2, 12% for ωB97M-V, 15% for RPBE-D3 and 17% for HSE06-D3. In 70 random cases, two searches that were at least as thorough as this one differed by over 0.05 eV in five (by up to 1.2 eV, or about 50%), and in a sixth only one of them found a minimum with the molecule whole. So a lower structure is missed in a few per cent or more. In 25 cases, 1.3 to 2 times the area moved the energy by 0.02 eV on average (1%), and 0.19 at most. In 27 cases on nine crystalline faces, a slab half as thick again moved it by 0.01 eV on average (1%) and 0.08 at most, but on rutile TiO₂(110) the thickness moved it by up to 0.3 eV (12%).", "adsorption_energy_eV": {"r²SCAN+rVV10": -0.89, "rev-vdW-DF2": -0.72, "RPBE-D3": -0.68, "HSE06-D3": -0.99, "ωB97M-V": -0.9}, "agreement": "The 5 functionals agree on the sign. They span 0.31 eV, or 35% of r²SCAN+rVV10's value.", "log10_of_the_desorption_rate_per_s": {"about": "Only an estimate, which takes the binding energy for the barrier. Its prefactor of 1e16 per second is assumed, and could be off by two or three powers of ten. Each 0.1 eV of error in the energy is about another, and r²SCAN+rVV10 mostly binds too strongly, so the true rate is probably higher, and may lie outside the range. A reaction may come first.", "150 °C": {"r²SCAN+rVV10": 5, "range_over_the_functionals": [4, 8]}, "300 °C": {"r²SCAN+rVV10": 8, "range_over_the_functionals": [7, 10]}}, "in_r²SCAN+rVV10": {"geometry": {"about": "A bond here is a distance within 0.4 Å of the sum of two covalent radii, or 0.3 Å with H.", "binding": "Its W is bonded to 1 O of the surface. It accepts 2 hydrogen bonds.", "bonds_to_the_surface": {"adsorbate W (which had bonds to 2 Cl and 2 O) to surface O (which had bonds to 1 H and 1 Si)": {"ang": [2.47], "bond_index_ICOBI": [0.16]}}, "hydrogen_bonds_ang": [{"surface O–H···O": 1.91}, {"surface O–H···O": 1.96}], "height_of_its_lowest_O_over_the_outermost_O_ang": 0.92, "its_most_changed_bonds_free_and_adsorbed_ang": {"W–O": [[1.695, 1.722], [1.695, 1.69]], "W–Cl": [[2.245, 2.263], [2.245, 2.259]]}, "largest_move_in_the_slab_but_for_H_ang": {"O": 0.37}, "shortest_distance_to_its_periodic_images_ang": 9.55}, "parts_of_the_energy_eV": {"straining_the_slab": 0.26, "straining_the_adsorbate": 0.26, "joining_the_two_in_those_shapes": -1.41}, "rVV10's_term_within_the_whole_eV": -0.3, "bader_charges_e": {"net_on_the_adsorbate's_atoms": -0.01, "at_its_closest_bonds_before_and_after": {"adsorbate W (which had bonds to 2 Cl and 2 O)": [2.65, 2.72], "surface O (which had bonds to 1 H and 1 Si)": [-1.46, -1.47]}}, "dipole_of_the_free_adsorbate_debye": 2.01, "shift_of_the_vacuum_level_on_adsorption_eV": 0.21, "vibrations": {"about": "Harmonic and unscaled. The slab is fixed but for atoms bonded to the adsorbate (unless 6.5 or more times as heavy as their partner), so some modes are partly the slab's. The zero-point change is with all of it fixed. The adsorbed list has only modes with over 12% of their kinetic energy on the adsorbate, so it may lack the W–O stretching against the surface, in which mostly the slab's lighter atom moves. Modes against the surface are rough, and those under 100 cm⁻¹ aren't listed.", "free_per_cm": [1044, 1004, 433, 426, 350, 236, 219, 167, 115], "adsorbed_per_cm": [1037, 955, 418, 408, 366, 268, 228, 190, 134, 100], "change_of_zero_point_energy_on_adsorption_eV": 0.02}, "other_relaxed_structures": [{"binding": "No atom of it is within bonding distance of the surface. It accepts 1 hydrogen bond.", "energy_from_the_same_zero_eV": -0.68}], "structure": {"about": "In Å, from the slab's nearest atom, with z along the outward normal.", "cell_ang": [[12.857, 0.0, 0.0], [-2.052, 12.692, 0.0], [0.0, 0.0, 29.0]], "adsorbate": ["W 2.09 -2.48 1.49", "O 1.29 -2.43 2.98", "O 1.36 -1.19 0.61", "Cl 1.44 -4.53 0.80", "Cl 4.18 -1.97 2.19"], "nearest_atoms_of_the_slab": ["H 0.00 0.00 0.00", "H 2.48 0.29 -0.04", "O 3.43 -2.72 -0.57", "H 4.37 -2.53 -0.38", "O -0.44 0.56 -0.66", "O 3.16 0.95 -0.22", "O 0.24 -1.46 -2.25", "O 1.60 -3.62 -2.33", "O 6.52 -2.38 -0.38", "O -0.93 -3.80 -1.66", "Si -0.61 -0.09 -2.13", "Si 3.15 -3.28 -2.11", "O 2.83 -6.97 -1.65", "H 6.91 -3.24 -0.20"]}}, "orbital_levels_from_the_vacuum_eV": {"about": "A thin slab's edges differ from a thick crystal's, and may be those of either face. An empty level within 1.2 eV of the vacuum is left out.", "r²SCAN+rVV10": {"clean_slab_over_the_whole_zone": {"highest_filled": -8.31, "lowest_empty": -1.59}, "free_adsorbate": {"highest_filled": -8.42, "lowest_empty": -3.97}, "with_the_adsorbate_on_the_mesh": {"highest_filled": -8.4, "lowest_empty": -3.89, "shares_of_those_on_the_adsorbate": [0.01, 0.96]}}, "HSE06": {"clean_slab_over_the_whole_zone": {"highest_filled": -9.17, "lowest_empty": -1.4}, "free_adsorbate": {"highest_filled": -9.27, "lowest_empty": -3.72}, "with_the_adsorbate_on_the_mesh": {"highest_filled": -9.31, "lowest_empty": -3.59, "shares_of_those_on_the_adsorbate": [0.27, 0.95]}}}, "runs_below": "They are those on the slab with its adsorbate, and any that ran out of memory. The references' had like inputs, and are left out with their warnings. The first steps were stopped after six on purpose, which the DFT code can call a failure.", "run_times": ["relaxations with a learned potential, and not DFT (117 atoms): 31 s on one shared H100.", "search for poses with the learned potential PET-MAD-S 1.6.0 and D3 (117 atoms): 1,070 s on 16 vCPUs (AMD EPYC).", "r²SCAN+rVV10 first steps from several poses in the DFT code, 3 runs (117 atoms): 119 to 377 s each on 8 vCPUs (AMD EPYC).", "r²SCAN+rVV10 relaxation, 4 runs (117 atoms): 47 to 124 s each on 8 vCPUs (AMD EPYC).", "r²SCAN+rVV10 forces at displaced structures, for vibrations, in the DFT code (117 atoms): 1,619 s on 8 vCPUs (AMD EPYC).", "r²SCAN+rVV10 single point, 3 runs (117 atoms): 201 to 303 s each on 8 vCPUs (AMD EPYC).", "rev-vdW-DF2 and RPBE single points (117 atoms): 53 s on 8 vCPUs (AMD EPYC).", "HSE06 single point (117 atoms): 13 s on one H200.", "ωB97M-V single point (117 atoms): 24 s on one H200."]}